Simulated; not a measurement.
{"material": "amorphous SiO₂/largely crystalline HfO₂ with an oxide layer of 75% Mg and 25% Li", "family": "dipole layers between amorphous silica and largely crystalline hafnia", "design": {"dopant": "Mg", "codopant": "Li", "share": 25}, "added_cations_1e14_per_cm2": {"Li": 1.81, "Mg": 5.44}, "method": "Learned potentials made this structure. NEP89 quenched the two films, and PET-MAD relaxed them, and then, with every mass set to 25 u, melted the middle of the stack at 5000 K, held it at 3200 K for 4.5 ps, cooled it to 1400 K in 9 ps and then to 100 K, and relaxed it. r²SCAN at 500 eV (PAW, Γ point, dipole correction) then relaxed it for up to 12 steps, towards 0.12 eV/Å. Atoms tagged 0 stayed where the potentials put them, and those tagged 2 moved as one body. The undoped stacks' and crystalline oxides' values were calculated beforehand in the DFT code, with the same PAW files. A threshold shift is the vacuum step of a blank, which is the same stack with a layer of HfO₂, less this stack's.", "check_against_measurements": "This method missed its check: for six elements, differences between mean shifts were 0.32 V off, where 0.25 was allowed and predicting no change gives 0.44. That supports a large change's direction, and not its size. The other quantities are unchecked. No measured shift was compared for Li.", "limits": "There is no silicon channel, gate metal or fixed charge, and the layer was put at the interface by hand. The potentials have no explicit long-range electrostatics. PET-MAD's energies favour large dipoles more than r²SCAN's do, so it probably exaggerates differences between layers. The slab's free faces can set its gap. The melt's height is fixed by an assumed volume for each oxide, which the added thickness mostly repeats.", "note": "This is one small glass. Its step scatters from glass to glass by 0.6 to 1.2 V, depending on the layer, so only the mean of many is a prediction. A state's shares are as the DFT code divides it among the atoms, and another division would give other shares.", "zero_of_the_shifts": "The blank only adds HfO₂ to HfO₂, which should shift nothing, yet its vacuum step lies 0.26 ± 0.05 V from that of the stack with no layer, for an unknown cause. So the zero of these shifts is unsure by about that much, and those from the blank were mostly more negative than the measured ones.", "threshold_shift_of_all_cells_V": {"mean": -0.521, "standard_error": 0.086, "cells": 126, "mean_from_the_stack_with_no_layer": -0.262}, "r2SCAN": {"vacuum_step_hafnia_less_silica_eV": -1.075, "slab_gap_eV": 4.301, "highest_filled_state_shares": {"Si": 0.01, "O": 0.94, "Hf": 0.04, "Mg": 0.01, "Li": 0.0}, "lowest_empty_state_shares": {"Si": 0.0, "O": 0.42, "Hf": 0.58, "Mg": 0.0, "Li": 0.0}, "threshold_shift_V": -0.704, "largest_force_left_eV_per_angstrom": 0.099, "dopants": {"Li": {"effective_coordination_number": 3.59, "oxygen_bond_angstrom": 2.037, "share_of_its_oxygens_on_Si": 0.86, "share_of_its_oxygens_on_Hf": 0.43}, "Mg": {"effective_coordination_number": 4.17, "oxygen_bond_angstrom": 2.019, "share_of_its_oxygens_on_Si": 0.55, "share_of_its_oxygens_on_Hf": 0.59}}, "Si_O_Si_bridges": 41, "oxygens_on_one_Si": 14, "O_O_bonds": 0}, "structure_from_the_learned_potentials": {"cell_angstrom": [10.5, 10.5, 28.0], "elements": "Si O O Si O O O O O O O O O O Si O O O O Si O Si O Si O O O Si O O Si O Si Si O O O O O Si O O Si Si Si Si Si O O O O O O Si Si O O O Si Si Si Si O O O O O O Si Si O O O O O Hf O O Hf Hf O O O Hf Hf O Hf O Hf O O Hf O O O O O O O O O O Hf Hf O Hf O Hf Hf Hf O O Hf O O O O O O O O Hf O O O O O O Hf O O Hf O Hf Hf O Hf O Hf Hf Hf O O O Mg O Mg O Li Mg O Mg O O O Mg Li O Mg", "tags": "011000001100101101111111010100100110011011101011111001101100001100000110122221121212221222111222221221211121111121112211121121211222111122212122111111111111111", "positions_angstrom": [[5.218, 5.362, 8.131], [2.508, 6.909, 11.588], [8.331, 6.384, 9.876], [4.324, 3.213, 6.242], [1.137, 1.319, 6.058], [6.629, 0.207, 6.26], [0.399, 10.289, 8.212], [4.559, 6.758, 7.572], [2.682, 4.787, 9.99], [1.881, 0.964, 12.003], [2.836, 3.386, 5.6], [2.194, 7.564, 6.788], [0.817, 8.682, 10.243], [7.838, 1.337, 8.378], [2.201, 3.285, 9.493], [10.328, 8.479, 15.174], [4.456, 1.588, 6.371], [8.886, 9.496, 9.455], [9.1, 3.953, 10.164], [10.055, 2.117, 14.107], [5.509, 5.156, 9.713], [4.508, 9.732, 9.538], [4.115, 2.11, 12.716], [9.931, 2.799, 10.948], [0.028, 6.51, 5.639], [0.033, 0.482, 14.267], [10.154, 7.907, 7.793], [0.768, 9.401, 14.159], [5.563, 3.87, 5.366], [4.366, 4.037, 7.665], [3.303, 1.387, 11.467], [4.326, 9.26, 6.419], [7.028, 4.199, 6.068], [9.523, 5.383, 9.348], [9.295, 6.571, 12.51], [3.38, 8.829, 8.784], [7.637, 2.713, 6.276], [7.693, 8.254, 11.643], [6.175, 1.05, 13.743], [1.472, 2.885, 6.336], [4.36, 5.102, 12.073], [6.819, 5.783, 11.909], [6.459, 9.204, 11.29], [0.607, 7.782, 6.47], [2.792, 5.312, 11.607], [0.201, 0.11, 6.591], [8.077, 6.682, 11.458], [0.885, 2.913, 10.33], [3.991, 0.025, 10.822], [6.189, 3.252, 11.768], [7.034, 0.172, 10.786], [1.792, 2.91, 7.928], [9.182, 0.542, 6.279], [5.741, 4.764, 11.29], [8.234, 0.464, 9.721], [9.522, 5.233, 7.689], [5.608, 8.642, 10.024], [3.344, 2.324, 10.113], [10.381, 8.952, 9.025], [7.81, 1.194, 6.776], [5.103, 0.162, 6.812], [3.623, 8.076, 7.358], [0.355, 6.014, 9.938], [9.432, 1.248, 10.558], [5.194, 0.178, 8.42], [0.514, 9.245, 5.755], [6.644, 5.122, 7.363], [0.252, 3.848, 5.863], [9.777, 5.136, 6.102], [5.674, 2.498, 13.171], [1.842, 4.584, 12.645], [8.309, 4.967, 5.38], [0.529, 3.018, 15.048], [5.42, 8.531, 20.809], [5.422, 5.812, 20.625], [1.924, 7.067, 22.207], [1.923, 5.813, 20.625], [4.949, 9.977, 16.399], [8.757, 5.777, 18.504], [5.418, 1.811, 22.198], [3.744, 4.527, 15.336], [3.668, 0.518, 22.563], [5.76, 2.2, 17.087], [7.169, 9.649, 21.095], [0.171, 4.404, 21.113], [1.918, 3.286, 20.816], [5.783, 9.718, 14.41], [7.167, 2.958, 22.632], [8.917, 1.811, 22.201], [8.92, 3.29, 20.82], [7.137, 6.359, 14.89], [3.914, 3.658, 17.192], [8.515, 2.218, 17.465], [7.169, 8.213, 22.629], [1.914, 0.563, 20.612], [8.924, 5.818, 20.631], [8.917, 0.564, 20.612], [1.922, 8.533, 20.809], [0.352, 8.949, 12.696], [0.168, 2.958, 22.634], [5.418, 0.56, 20.611], [3.844, 4.805, 18.829], [3.67, 4.401, 21.105], [2.01, 0.553, 18.535], [10.497, 4.498, 18.93], [5.688, 6.014, 18.529], [3.672, 8.215, 22.628], [3.388, 8.514, 16.255], [7.253, 3.257, 16.172], [10.491, 3.4, 17.202], [7.091, 10.387, 18.822], [2.329, 9.162, 14.495], [5.421, 7.065, 22.208], [3.476, 1.838, 18.06], [3.724, 9.856, 18.941], [1.869, 4.117, 17.111], [7.167, 0.517, 22.568], [3.674, 5.77, 22.58], [9.195, 9.9, 16.986], [8.613, 2.036, 14.871], [5.836, 4.737, 16.863], [3.671, 9.65, 21.091], [7.299, 7.117, 18.416], [10.291, 7.02, 18.272], [7.171, 5.77, 22.585], [2.03, 7.341, 17.113], [8.921, 8.536, 20.817], [0.396, 1.735, 18.211], [8.997, 0.612, 18.498], [5.421, 3.285, 20.813], [0.178, 5.771, 22.588], [1.917, 1.811, 22.2], [7.131, 4.588, 19.061], [5.282, 0.505, 18.178], [5.321, 6.002, 15.235], [4.534, 7.853, 14.626], [0.172, 9.652, 21.093], [0.166, 0.516, 22.568], [8.923, 7.068, 22.213], [0.302, 8.586, 17.246], [7.17, 4.404, 21.11], [1.883, 9.919, 16.916], [3.668, 2.959, 22.629], [0.175, 8.214, 22.627], [0.548, 10.33, 11.364], [0.234, 9.796, 19.002], [8.796, 0.02, 15.238], [5.442, 9.166, 12.537], [1.996, 6.924, 9.688], [2.124, 4.021, 14.411], [7.604, 9.208, 14.564], [8.586, 7.476, 14.221], [8.836, 4.62, 16.745], [6.101, 3.499, 14.414], [9.915, 2.68, 12.585], [0.511, 7.187, 11.676], [3.568, 8.118, 12.813], [4.739, 7.03, 17.0], [1.672, 5.804, 18.447]]}, "structure_after_r2SCAN": {"cell_angstrom": [10.5, 10.5, 28.0], "elements": "Si O O Si O O O O O O O O O O Si O O O O Si O Si O Si O O O Si O O Si O Si Si O O O O O Si O O Si Si Si Si Si O O O O O O Si Si O O O Si Si Si Si O O O O O O Si Si O O O O O Hf O O Hf Hf O O O Hf Hf O Hf O Hf O O Hf O O O O O O O O O O Hf Hf O Hf O Hf Hf Hf O O Hf O O O O O O O O Hf O O O O O O Hf O O Hf O Hf Hf O Hf O Hf Hf Hf O O O Mg O Mg O Li Mg O Mg O O O Mg Li O Mg", "tags": "011000001100101101111111010100100110011011101011111001101100001100000110122221121212221222111222221221211121111121112211121121211222111122212122111111111111111", "positions_angstrom": [[5.218, 5.362, 8.131], [2.514, 7.006, 11.524], [8.324, 6.456, 9.837], [4.324, 3.213, 6.242], [1.137, 1.319, 6.058], [6.629, 0.207, 6.26], [0.399, 10.289, 8.212], [4.559, 6.758, 7.572], [2.686, 4.838, 9.975], [1.801, 1.008, 11.936], [2.836, 3.386, 5.6], [2.194, 7.564, 6.788], [0.874, 8.688, 10.191], [7.838, 1.337, 8.378], [2.197, 3.341, 9.477], [10.158, 8.55, 14.994], [4.456, 1.588, 6.371], [8.911, 9.508, 9.502], [9.043, 4.002, 10.069], [9.922, 2.254, 13.971], [5.483, 5.187, 9.704], [4.499, 9.733, 9.524], [4.086, 2.03, 12.666], [9.895, 2.88, 10.856], [0.028, 6.51, 5.639], [-0.195, 0.601, 14.082], [10.154, 7.907, 7.793], [0.536, 9.523, 13.98], [5.563, 3.87, 5.366], [4.366, 4.037, 7.665], [3.237, 1.39, 11.415], [4.326, 9.26, 6.419], [7.028, 4.199, 6.068], [9.509, 5.437, 9.322], [9.276, 6.553, 12.47], [3.38, 8.829, 8.784], [7.637, 2.713, 6.276], [7.622, 8.217, 11.694], [6.225, 1.108, 13.67], [1.472, 2.885, 6.336], [4.333, 5.152, 12.062], [6.838, 5.713, 11.861], [6.46, 9.223, 11.257], [0.607, 7.782, 6.47], [2.773, 5.408, 11.578], [0.201, 0.11, 6.591], [8.056, 6.661, 11.429], [0.862, 3.012, 10.297], [3.888, 0.015, 10.766], [6.101, 3.227, 11.655], [7.06, 0.187, 10.789], [1.792, 2.91, 7.928], [9.182, 0.542, 6.279], [5.699, 4.766, 11.262], [8.244, 0.481, 9.716], [9.522, 5.233, 7.689], [5.635, 8.667, 9.978], [3.32, 2.358, 10.095], [10.381, 8.952, 9.025], [7.81, 1.194, 6.776], [5.103, 0.162, 6.812], [3.623, 8.076, 7.358], [0.343, 6.053, 9.918], [9.442, 1.308, 10.496], [5.194, 0.178, 8.42], [0.514, 9.245, 5.755], [6.644, 5.122, 7.363], [0.252, 3.848, 5.863], [9.777, 5.136, 6.102], [5.617, 2.505, 13.075], [1.758, 4.775, 12.622], [8.309, 4.967, 5.38], [0.404, 3.118, 14.914], [5.226, 8.783, 20.533], [5.228, 6.064, 20.349], [1.73, 7.318, 21.93], [1.729, 6.065, 20.349], [4.758, 10.201, 16.198], [8.576, 6.037, 18.24], [5.224, 2.063, 21.922], [3.628, 4.733, 15.11], [3.475, 0.77, 22.287], [5.583, 2.455, 16.907], [6.976, 9.9, 20.819], [-0.023, 4.656, 20.836], [1.724, 3.538, 20.54], [5.662, 9.796, 14.304], [6.973, 3.21, 22.356], [8.723, 2.063, 21.924], [8.726, 3.541, 20.543], [6.929, 6.474, 14.652], [3.768, 3.884, 16.955], [8.328, 2.506, 17.281], [6.975, 8.464, 22.352], [1.72, 0.814, 20.335], [8.73, 6.069, 20.355], [8.723, 0.816, 20.336], [1.728, 8.785, 20.532], [0.105, 9.048, 12.528], [-0.026, 3.209, 22.358], [5.225, 0.812, 20.334], [3.64, 5.039, 18.575], [3.476, 4.653, 20.829], [1.812, 0.796, 18.265], [10.344, 4.751, 18.669], [5.503, 6.28, 18.274], [3.478, 8.466, 22.351], [3.174, 8.756, 16.051], [7.088, 3.536, 15.988], [10.306, 3.636, 16.97], [6.908, 10.62, 18.558], [2.11, 9.3, 14.275], [5.227, 7.316, 21.931], [3.267, 2.078, 17.792], [3.516, 10.094, 18.675], [1.684, 4.4, 16.753], [6.973, 0.768, 22.291], [3.48, 6.021, 22.304], [9.039, 10.193, 16.695], [8.473, 2.276, 14.709], [5.64, 4.985, 16.637], [3.477, 9.901, 20.815], [7.117, 7.363, 18.103], [10.097, 7.284, 18.069], [6.977, 6.022, 22.309], [1.829, 7.58, 16.898], [8.727, 8.787, 20.541], [0.206, 1.989, 17.988], [8.81, 0.86, 18.23], [5.227, 3.537, 20.537], [-0.016, 6.022, 22.312], [1.723, 2.063, 21.923], [6.952, 4.84, 18.783], [5.091, 0.755, 17.947], [5.098, 6.222, 14.995], [4.328, 8.065, 14.425], [-0.022, 9.903, 20.817], [-0.028, 0.768, 22.292], [8.729, 7.32, 21.937], [0.099, 8.826, 17.015], [6.976, 4.655, 20.834], [1.673, 10.16, 16.652], [3.474, 3.21, 22.352], [-0.019, 8.466, 22.351], [0.496, 10.398, 11.216], [0.036, 10.046, 18.74], [8.478, 0.289, 14.974], [5.378, 9.276, 12.429], [1.977, 7.049, 9.663], [1.854, 4.368, 14.469], [7.457, 9.264, 14.492], [8.446, 7.576, 14.078], [8.698, 4.888, 16.483], [5.957, 3.572, 14.266], [9.815, 2.839, 12.472], [0.479, 7.209, 11.651], [3.383, 8.378, 12.66], [4.519, 7.264, 16.777], [1.503, 6.037, 18.192]]}, "run_times": ["melt and quench of 2 cells with the learned potential PET-MAD, 64 runs (159 atoms): 2,486 to 4,878 s each on 4 vCPUs (AMD EPYC, Intel Xeon).", "r²SCAN relaxation, 127 runs (159 atoms): 87 to 1,360 s each on 16 vCPUs (AMD EPYC, Intel Xeon).", "HSE06 single point, 4 runs (159 atoms): 569 to 758 s each on 16 vCPUs (Intel Xeon)."]}